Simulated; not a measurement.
{"property": "adsorption energy", "adsorbate": "SiMe3(NMe2)", "adsorbate_name": "(dimethylamino)trimethylsilane", "adsorbate_formula": "C5H15NSi", "surface": "bare bixbyite Y₂O₃(111)", "series": ["Adsorption of trimethylsilyl compounds, Me3SiX, on bare bixbyite Y₂O₃(111), changing the group X", "Adsorption of SiMe3(NMe2) on bare oxides, changing the oxide", "Adsorption of SiMe3(NMe2) on bixbyite Y₂O₃(111), changing how the surface is ended"], "definition": "The energy of the slab with one adsorbate, less those of the relaxed clean slab and the free adsorbate, so that a negative one means binding. It has no zero-point, thermal or spin–orbit term.", "method": "Plane-wave PAW DFT, with a dipole correction and Gaussian smearing of 0.01 eV, extrapolated to none. r²SCAN+rVV10 relaxed the slabs at a cutoff of 570 eV with the Γ point. rev-vdW-DF2, RPBE-D3, HSE06-D3 and ωB97M-V are self-consistent single points on those structures, at 510 eV (570 for ωB97M-V). D3 is the dftd3 library's, with zero damping for RPBE and Becke–Johnson damping for HSE06. The free adsorbate is in a box, at Γ, relaxed from a conformer that the learned potential OrbMol chose. The DFT code's cutoffs are the middle of a smooth edge, and its single points have its search for lower electronic states. The slab's runs have no spin, and that with the adsorbate was tested for a magnetic state.", "slab": "The slab was cut from the bulk crystal, with 3 trilayers, of which the lowest is held. Its back is bare and relaxed. Its cell has 72 O and 48 Y, and one adsorbate on one side, which is 0.52 per nm².", "search": "The learned potential PET-MAD with D3 and another learned potential proposed poses from 240 starts and 48 further moves. DFT took a few steps in 10 trials, and went on to relax 4. The search was for the whole molecule, and didn't look for its reactions, whose products may lie much lower. Starts were put in contact, so a barrier may lie between the gas and a structure here.", "known_errors": "Against 25 measured energies of small molecules on bare MgO, TiO₂ and ZnO, r²SCAN+rVV10 passed our check. It missed them by 0.12 eV on average (20% of their mean), always binding too strongly, and changes between like cases by 0.08 eV (23%). The other methods' errors in the energies were 9% in rev-vdW-DF2, 17% in RPBE-D3, 24% in HSE06-D3 and 19% in ωB97M-V. None of those adsorbates had Si, so this case counts as unchecked. In 76 adsorptions of molecules on silicon and, less often, its oxide and nitride, mostly weak ones, the mean differences from our values corrected to CCSD(T) were 8% (0.05 eV) for r²SCAN+rVV10, 10% for rev-vdW-DF2, 12% for ωB97M-V, 15% for RPBE-D3 and 17% for HSE06-D3. In 70 random cases, two searches that were at least as thorough as this one differed by over 0.05 eV in five (by up to 1.2 eV, or about 50%), and in a sixth only one of them found a minimum with the molecule whole. So a lower structure is missed in a few per cent or more. In 25 cases, 1.3 to 2 times the area moved the energy by 0.02 eV on average (1%), and 0.19 at most. In 27 cases on nine crystalline faces, a slab half as thick again moved it by 0.01 eV on average (1%) and 0.08 at most, but on rutile TiO₂(110) the thickness moved it by up to 0.3 eV (12%).", "adsorption_energy_eV": {"r²SCAN+rVV10": -1.36, "rev-vdW-DF2": -1.15, "RPBE-D3": -1.27, "HSE06-D3": -1.56, "ωB97M-V": -1.44}, "agreement": "The 5 functionals agree on the sign. They span 0.41 eV, or 30% of r²SCAN+rVV10's value.", "log10_of_the_desorption_rate_per_s": {"about": "Only an estimate, which takes the binding energy for the barrier. Its prefactor of 1e16 per second is assumed, and could be off by two or three powers of ten. Each 0.1 eV of error in the energy is about another, and r²SCAN+rVV10 mostly binds too strongly, so the true rate is probably higher, and may lie outside the range. A reaction may come first.", "150 °C": {"r²SCAN+rVV10": 0, "range_over_the_functionals": [-3, 2]}, "300 °C": {"r²SCAN+rVV10": 4, "range_over_the_functionals": [2, 6]}}, "in_r²SCAN+rVV10": {"geometry": {"about": "A bond here is a distance within 0.4 Å of the sum of two covalent radii, or 0.3 Å with H.", "binding": "Its N is bonded to 1 Y of the surface.", "bonds_to_the_surface": {"adsorbate N (which had bonds to 2 C and 1 Si) to surface Y (which had bonds to 5 O)": {"ang": [2.77], "bond_index_ICOBI": [0.2]}}, "height_of_its_lowest_N_over_the_outermost_O_ang": 1.46, "its_most_changed_bonds_free_and_adsorbed_ang": {"Si–N": [[1.735, 1.779]], "C–N": [[1.449, 1.483], [1.449, 1.467]], "Si–C": [[1.877, 1.864], [1.869, 1.874], [1.869, 1.865]]}, "angles_free_and_adsorbed_deg": {"at its bonded N": [[111.6, 120.0, 120.1], [108.5, 111.8, 112.6]]}, "largest_move_in_the_slab_but_for_H_ang": {"Y": 0.1}, "shortest_distance_to_its_periodic_images_ang": 9.75}, "parts_of_the_energy_eV": {"straining_the_slab": 0.09, "straining_the_adsorbate": 0.13, "joining_the_two_in_those_shapes": -1.58}, "rVV10's_term_within_the_whole_eV": -0.53, "bader_charges_e": {"net_on_the_adsorbate's_atoms": -0.04, "at_its_closest_bonds_before_and_after": {"adsorbate N (which had bonds to 2 C and 1 Si)": [-1.51, -1.49], "surface Y (which had bonds to 5 O)": [2.17, 2.19]}}, "dipole_of_the_free_adsorbate_debye": 0.21, "shift_of_the_vacuum_level_on_adsorption_eV": -0.5, "other_relaxed_structures": [{"binding": "Its N is bonded to 1 Y of the surface; 1 of its C is bonded to 1 Y of the surface.", "closest_bonds": ["adsorbate N (which had bonds to 2 C and 1 Si) to surface Y (which had bonds to 5 O), 2.81 Å", "adsorbate C (which had bonds to 3 H and 1 Si) to surface Y (which had bonds to 5 O), 3.05 Å"], "energy_from_the_same_zero_eV": -1.3}], "structure": {"about": "In Å, from the slab's nearest atom, with z along the outward normal.", "cell_ang": [[14.966, 0.0, 0.0], [-7.483, 12.961, 0.0], [0.0, 0.0, 29.0]], "adsorbate": ["Si 0.02 5.55 2.37", "C 0.51 5.40 4.17", "H 1.59 5.32 4.29", "H 0.18 6.29 4.71", "H 0.05 4.54 4.65", "C 0.88 7.04 1.63", "H 0.76 7.90 2.30", "H 0.40 7.33 0.68", "H 1.95 6.89 1.47", "C -1.82 5.75 2.18", "H -2.09 5.74 1.12", "H -2.14 6.71 2.61", "H -2.39 4.96 2.68", "C 1.97 3.89 1.49", "N 0.52 4.10 1.47", "C -0.15 2.88 1.97", "H 2.50 4.81 1.26", "H 2.25 3.11 0.76", "H 2.32 3.53 2.47", "H -1.23 2.99 1.91", "H 0.15 2.66 3.01", "H 0.11 2.01 1.36"], "nearest_atoms_of_the_slab": ["O 0.00 0.00 0.00", "O -1.99 5.78 -1.35", "O 0.29 8.67 -1.41", "O -2.08 3.09 -0.47", "Y 2.15 7.45 -1.27", "Y 3.83 4.45 -1.06", "Y -0.31 4.22 -1.17", "O 3.38 2.30 -1.66", "O 3.97 6.53 -0.42", "O 1.66 5.26 -1.44", "Y 1.84 0.76 -0.92", "Y -1.89 8.00 -1.27", "Y -3.78 4.28 -1.06", "Y -1.65 1.02 -1.07", "O 0.32 2.18 -1.79", "O 5.73 3.45 -0.45", "O 3.79 -0.14 -0.32", "O -2.00 10.04 -0.45"]}}, "orbital_levels_from_the_vacuum_eV": {"about": "A thin slab's edges differ from a thick crystal's, and may be those of either face. An empty level within 1.2 eV of the vacuum is left out.", "r²SCAN+rVV10": {"clean_slab_over_the_whole_zone": {"highest_filled": -5.7, "lowest_empty": -2.19}, "free_adsorbate": {"highest_filled": -4.97}, "with_the_adsorbate_on_the_mesh": {"highest_filled": -5.21, "lowest_empty": -1.66, "shares_of_those_on_the_adsorbate": [0.0, 0.06]}}, "HSE06": {"clean_slab_over_the_whole_zone": {"highest_filled": -6.37, "lowest_empty": -1.99}, "free_adsorbate": {"highest_filled": -5.67}, "with_the_adsorbate_on_the_mesh": {"highest_filled": -5.88, "lowest_empty": -1.45, "shares_of_those_on_the_adsorbate": [0.0, 0.04]}}}, "runs_below": "They are those on the slab with its adsorbate, and any that ran out of memory. The references' had like inputs, and are left out with their warnings. The first steps were stopped after six on purpose, which the DFT code can call a failure.", "run_times": ["relaxations with a learned potential, and not DFT (142 atoms): 54 s on one shared H100.", "search for poses with the learned potential PET-MAD-S 1.6.0 and D3 (142 atoms): 1,919 s on 16 vCPUs (AMD EPYC).", "r²SCAN+rVV10 first steps from several poses in the DFT code, 3 runs (142 atoms): 363 to 800 s each on 8 vCPUs (AMD EPYC).", "r²SCAN+rVV10 relaxation, 3 runs (142 atoms): 64 to 333 s each on 8 vCPUs (AMD EPYC).", "r²SCAN+rVV10 single point, 3 runs (142 atoms): 193 to 300 s each on 16 vCPUs (AMD EPYC).", "rev-vdW-DF2 and RPBE single points (142 atoms): 95 s on 8 vCPUs (AMD EPYC).", "HSE06 single point (142 atoms): 23 s on one H100.", "ωB97M-V single point (142 atoms): 41 s on one H100."]}